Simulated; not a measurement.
{"material": "amorphous SiO₂/largely crystalline HfO₂ with an oxide layer of 50% Ti and 50% U", "family": "dipole layers between amorphous silica and largely crystalline hafnia", "design": {"dopant": "U", "codopant": "Ti", "share": 50}, "added_cations_1e14_per_cm2": {"Ti": 3.63, "U": 3.63}, "method": "Learned potentials made this structure. NEP89 quenched the two films, and PET-MAD relaxed them, and then, with every mass set to 25 u, melted the middle of the stack at 5000 K, held it at 3200 K for 4.5 ps, cooled it to 1400 K in 9 ps and then to 100 K, and relaxed it. r²SCAN at 500 eV (PAW, Γ point, dipole correction) then relaxed it for up to 12 steps, towards 0.12 eV/Å. Atoms tagged 0 stayed where the potentials put them, and those tagged 2 moved as one body. The undoped stacks' and crystalline oxides' values were calculated beforehand in the DFT code, with the same PAW files. A threshold shift is the vacuum step of a blank, which is the same stack with a layer of HfO₂, less this stack's.", "check_against_measurements": "This method missed its check: for six elements, differences between mean shifts were 0.32 V off, where 0.25 was allowed and predicting no change gives 0.44. That supports a large change's direction, and not its size. The other quantities are unchecked. Measured with Ti alone, in other stacks: about +0.25 V for 1 nm of its oxide (Maeng et al., Applied Physics Letters 96, 082905, 2010). No measured shift was compared for U.", "limits": "There is no silicon channel, gate metal or fixed charge, and the layer was put at the interface by hand. The potentials have no explicit long-range electrostatics. PET-MAD's energies favour large dipoles more than r²SCAN's do, so it probably exaggerates differences between layers. The slab's free faces can set its gap. The melt's height is fixed by an assumed volume for each oxide, which the added thickness mostly repeats.", "note": "This is one small glass. Its step scatters from glass to glass by 0.6 to 1.2 V, depending on the layer, so only the mean of many is a prediction. A state's shares are as the DFT code divides it among the atoms, and another division would give other shares.", "zero_of_the_shifts": "The blank only adds HfO₂ to HfO₂, which should shift nothing, yet its vacuum step lies 0.26 ± 0.05 V from that of the stack with no layer, for an unknown cause. So the zero of these shifts is unsure by about that much, and those from the blank were mostly more negative than the measured ones. This layer's mean shift is negative from the blank and positive from the stack with no layer, so the calculation doesn't show which way it moves a threshold.", "threshold_shift_of_all_cells_V": {"mean": -0.193, "standard_error": 0.068, "cells": 116, "mean_from_the_stack_with_no_layer": 0.072}, "left_out_of_the_mean_because": "the gap was under 0.2 eV", "r2SCAN": {"vacuum_step_hafnia_less_silica_eV": 0.398, "slab_gap_eV": 0.197, "highest_filled_state_shares": {"O": 0.96, "Si": 0.0, "Hf": 0.04, "U": 0.0, "Ti": 0.0}, "lowest_empty_state_shares": {"O": 0.08, "Si": 0.0, "Hf": 0.0, "U": 0.91, "Ti": 0.0}, "threshold_shift_V": -2.189, "largest_force_left_eV_per_angstrom": 0.319, "dopants": {"Ti": {"effective_coordination_number": 4.42, "oxygen_bond_angstrom": 1.884, "share_of_its_oxygens_on_Si": 0.32, "share_of_its_oxygens_on_Hf": 0.68}, "U": {"effective_coordination_number": 3.78, "oxygen_bond_angstrom": 1.976, "share_of_its_oxygens_on_Si": 0.22, "share_of_its_oxygens_on_Hf": 0.5}}, "Si_O_Si_bridges": 43, "oxygens_on_one_Si": 11, "O_O_bonds": 0}, "structure_from_the_learned_potentials": {"cell_angstrom": [10.5, 10.5, 30.0], "elements": "O O Si O Si O Si O O O O Si O Si O O Si O O O O O O Si O O O O Si O O O Si Si Si O O Si O O Si O Si O O Si Si O O Si O Si Si O Si Si O O O O O O O O O O O Si O O Si Si Hf O O Hf O Hf Hf O O O O O O Hf O Hf O O O O O Hf Hf O Hf Hf O O Hf Hf O O Hf Hf Hf O O Hf O Hf O O O O O O Hf Hf O O O Hf O Hf O O O O O O O O O O O O Hf O O O Hf Hf O O O O O O O U O O Ti U O O Ti O Ti U O O O O O O U O Ti O", "tags": "1110001100010010101011111100111101111010010011000101000010111001101101012222221122122222112122221221112112112121112222121212112111211111211211211111111111111111111111111111", "positions_angstrom": [[7.075, 2.658, 10.615], [3.018, 5.416, 10.328], [2.045, 4.976, 11.586], [10.055, 2.446, 9.226], [4.059, 4.326, 6.276], [10.076, 6.903, 8.068], [6.948, 6.661, 14.362], [7.841, 9.481, 12.74], [9.13, 8.247, 6.189], [6.52, 6.773, 8.031], [8.006, 0.011, 6.121], [4.731, 9.084, 10.916], [5.602, 4.932, 6.21], [1.937, 6.441, 5.968], [0.779, 7.616, 10.019], [5.473, 0.71, 6.858], [8.255, 5.374, 11.847], [7.048, 4.171, 8.263], [9.422, 6.305, 11.295], [9.766, 10.467, 7.974], [8.872, 0.409, 10.432], [5.728, 7.973, 10.289], [4.407, 10.09, 9.675], [3.234, 0.713, 9.712], [4.907, 3.746, 9.774], [9.853, 8.922, 11.443], [3.003, 5.303, 5.43], [2.064, 6.485, 7.593], [8.953, 10.41, 11.997], [8.426, 1.45, 12.668], [2.192, 3.067, 9.515], [7.907, 5.971, 13.295], [3.913, 1.186, 6.702], [9.641, 7.649, 10.494], [6.518, 3.959, 9.812], [5.39, 9.857, 12.18], [1.777, 5.945, 12.808], [9.46, 9.825, 6.484], [7.039, 5.235, 10.737], [7.665, 1.368, 8.316], [1.809, 9.397, 6.225], [8.3, 7.896, 9.663], [6.841, 5.403, 7.207], [6.835, 9.361, 8.234], [6.03, 7.72, 13.552], [0.688, 3.045, 10.229], [6.793, 7.977, 9.09], [0.389, 10.054, 5.7], [3.007, 0.001, 5.993], [6.364, 9.312, 13.373], [3.948, 2.685, 5.984], [3.412, 4.188, 9.324], [1.074, 7.456, 8.428], [0.328, 6.162, 5.663], [9.141, 1.09, 8.99], [9.542, 6.713, 6.541], [4.414, 2.029, 13.673], [3.537, 4.511, 7.756], [3.628, 1.51, 11.107], [8.831, 3.885, 12.092], [0.67, 4.566, 10.78], [3.166, 1.264, 8.148], [1.465, 8.93, 7.788], [0.576, 2.18, 11.569], [3.323, 8.462, 11.427], [2.218, 7.992, 5.463], [10.369, 0.099, 12.854], [7.648, 2.756, 12.146], [8.254, 5.712, 6.428], [1.845, 10.462, 10.281], [6.946, 0.243, 7.364], [3.239, 2.143, 12.553], [9.885, 8.789, 24.133], [2.881, 2.291, 22.564], [8.13, 4.695, 24.56], [8.134, 0.881, 23.044], [9.879, 2.294, 22.561], [4.632, 0.881, 23.047], [4.513, 5.968, 16.438], [6.225, 1.865, 18.567], [2.882, 7.539, 22.548], [1.133, 9.933, 24.565], [8.901, 2.189, 17.384], [8.136, 9.938, 24.565], [9.883, 5.012, 22.745], [6.384, 8.79, 24.137], [6.382, 10.266, 22.755], [1.135, 6.127, 23.028], [6.013, 5.535, 15.069], [8.042, 6.435, 20.763], [4.63, 9.937, 24.57], [8.36, 3.388, 19.712], [9.888, 7.54, 22.545], [2.884, 3.545, 24.146], [6.382, 3.548, 24.141], [8.131, 2.252, 24.517], [2.867, 2.077, 20.542], [9.881, 3.546, 24.143], [9.884, 10.266, 22.749], [8.815, 4.66, 16.614], [10.405, 0.172, 16.797], [10.294, 3.213, 16.177], [4.634, 2.25, 24.521], [4.687, 6.564, 20.498], [6.471, 6.911, 19.525], [1.133, 0.88, 23.043], [9.275, 6.659, 16.994], [3.605, 9.505, 14.273], [1.133, 7.491, 24.503], [6.63, 8.974, 16.75], [1.133, 4.689, 24.561], [1.817, 5.372, 14.762], [2.791, 3.666, 12.276], [6.616, 5.175, 18.49], [6.383, 5.013, 22.74], [8.136, 7.497, 24.499], [6.378, 2.292, 22.56], [2.885, 5.01, 22.747], [2.922, 7.439, 20.243], [8.134, 6.13, 23.025], [0.432, 6.591, 15.739], [4.634, 4.694, 24.561], [8.204, 10.13, 17.172], [2.883, 8.788, 24.135], [4.584, 1.098, 20.929], [2.616, 3.192, 17.843], [1.129, 2.246, 24.518], [3.576, 9.221, 19.917], [1.187, 6.456, 20.907], [6.452, 9.272, 19.395], [6.385, 7.542, 22.547], [1.109, 1.122, 20.946], [6.199, 9.927, 14.867], [10.14, 0.363, 18.761], [9.864, 8.558, 20.043], [1.442, 4.342, 16.583], [4.637, 7.496, 24.499], [3.222, 1.339, 18.693], [4.818, 0.078, 19.2], [2.883, 10.264, 22.752], [1.294, 8.48, 13.521], [7.92, 7.76, 18.174], [4.634, 6.128, 23.026], [8.509, 9.658, 19.18], [10.316, 8.564, 17.09], [4.134, 4.448, 17.488], [1.852, 9.818, 16.348], [5.447, 7.394, 17.5], [0.476, 3.65, 14.232], [2.092, 1.254, 13.395], [10.028, 1.394, 15.075], [9.84, 2.079, 20.115], [0.658, 3.14, 19.275], [6.249, 2.994, 15.893], [0.227, 1.952, 13.388], [1.548, 9.398, 12.022], [6.513, 3.408, 13.097], [4.931, 10.105, 17.124], [5.348, 3.563, 14.513], [9.985, 6.123, 18.729], [1.585, 7.952, 16.729], [7.268, 3.341, 17.86], [1.07, 1.861, 17.014], [3.716, 4.573, 14.805], [3.658, 2.011, 16.241], [2.918, 6.927, 15.682], [8.422, 0.727, 20.672], [3.01, 3.793, 19.727], [3.718, 0.377, 15.411], [7.705, 7.46, 15.57], [9.905, 6.845, 20.39], [2.255, 7.403, 18.287]]}, "structure_after_r2SCAN": {"cell_angstrom": [10.5, 10.5, 30.0], "elements": "O O Si O Si O Si O O O O Si O Si O O Si O O O O O O Si O O O O Si O O O Si Si Si O O Si O O Si O Si O O Si Si O O Si O Si Si O Si Si O O O O O O O O O O O Si O O Si Si Hf O O Hf O Hf Hf O O O O O O Hf O Hf O O O O O Hf Hf O Hf Hf O O Hf Hf O O Hf Hf Hf O O Hf O Hf O O O O O O Hf Hf O O O Hf O Hf O O O O O O O O O O O O Hf O O O Hf Hf O O O O O O O U O O Ti U O O Ti O Ti U O O O O O O U O Ti O", "tags": "1110001100010010101011111100111101111010010011000101000010111001101101012222221122122222112122221221112112112121112222121212112111211111211211211111111111111111111111111111", "positions_angstrom": [[7.102, 2.68, 10.585], [3.015, 5.481, 10.247], [2.034, 5.046, 11.489], [10.055, 2.446, 9.226], [4.059, 4.326, 6.276], [10.076, 6.903, 8.068], [6.889, 6.752, 14.238], [7.837, 9.548, 12.705], [9.13, 8.247, 6.189], [6.52, 6.773, 8.031], [8.006, 0.011, 6.121], [4.681, 9.044, 10.835], [5.602, 4.932, 6.21], [1.937, 6.441, 5.968], [0.776, 7.655, 10.01], [5.473, 0.71, 6.858], [8.267, 5.419, 11.813], [7.048, 4.171, 8.263], [9.446, 6.356, 11.298], [9.766, 10.467, 7.974], [8.882, 0.428, 10.432], [5.676, 7.928, 10.238], [4.306, 10.014, 9.59], [3.192, 0.685, 9.687], [4.912, 3.781, 9.79], [9.89, 8.983, 11.464], [3.003, 5.303, 5.43], [2.064, 6.485, 7.593], [8.987, 10.456, 11.999], [8.461, 1.514, 12.654], [2.19, 3.097, 9.484], [7.893, 6.025, 13.246], [3.913, 1.186, 6.702], [9.655, 7.71, 10.513], [6.522, 3.985, 9.81], [5.4, 9.908, 11.999], [1.786, 6.041, 12.687], [9.46, 9.825, 6.484], [7.061, 5.275, 10.696], [7.665, 1.368, 8.316], [1.809, 9.397, 6.225], [8.291, 7.942, 9.699], [6.841, 5.403, 7.207], [6.835, 9.361, 8.234], [5.984, 7.774, 13.364], [0.687, 3.081, 10.193], [6.793, 7.977, 9.09], [0.389, 10.054, 5.7], [3.007, 0.001, 5.993], [6.326, 9.363, 13.218], [3.948, 2.685, 5.984], [3.419, 4.204, 9.317], [1.074, 7.456, 8.428], [0.328, 6.162, 5.663], [9.141, 1.09, 8.99], [9.542, 6.713, 6.541], [4.448, 2.07, 13.503], [3.537, 4.511, 7.756], [3.628, 1.518, 11.03], [8.85, 3.933, 12.054], [0.661, 4.621, 10.69], [3.166, 1.264, 8.148], [1.465, 8.93, 7.788], [0.573, 2.236, 11.543], [3.286, 8.447, 11.413], [2.218, 7.992, 5.463], [10.384, 0.15, 12.897], [7.663, 2.809, 12.117], [8.254, 5.712, 6.428], [1.804, 10.484, 10.311], [6.946, 0.243, 7.364], [3.228, 2.208, 12.446], [9.799, 8.913, 23.861], [2.795, 2.416, 22.292], [8.044, 4.82, 24.288], [8.048, 1.006, 22.773], [9.793, 2.418, 22.289], [4.546, 1.006, 22.776], [4.506, 6.052, 16.356], [6.081, 1.872, 18.272], [2.796, 7.664, 22.276], [1.047, 10.058, 24.293], [8.895, 2.554, 17.526], [8.05, 10.062, 24.294], [9.797, 5.136, 22.473], [6.298, 8.915, 23.865], [6.296, 10.39, 22.484], [1.049, 6.251, 22.756], [5.937, 5.651, 14.951], [7.995, 6.58, 20.526], [4.544, 10.061, 24.298], [7.834, 3.506, 19.606], [9.802, 7.664, 22.273], [2.798, 3.669, 23.874], [6.296, 3.672, 23.869], [8.045, 2.376, 24.245], [2.746, 2.218, 20.276], [9.795, 3.67, 23.871], [9.798, 10.39, 22.477], [8.796, 4.858, 16.293], [10.432, 0.304, 16.676], [10.243, 3.418, 16.15], [4.548, 2.374, 24.249], [4.619, 6.643, 20.248], [6.429, 7.125, 19.382], [1.047, 1.005, 22.771], [9.23, 6.789, 16.78], [3.473, 9.567, 13.905], [1.047, 7.615, 24.232], [6.615, 9.103, 16.62], [1.047, 4.814, 24.289], [1.812, 5.481, 14.636], [2.796, 3.733, 12.169], [6.716, 5.478, 18.233], [6.297, 5.137, 22.468], [8.05, 7.622, 24.227], [6.292, 2.417, 22.289], [2.799, 5.134, 22.475], [2.865, 7.537, 20.046], [8.048, 6.255, 22.754], [0.435, 6.706, 15.574], [4.548, 4.818, 24.29], [8.206, 10.294, 16.948], [2.797, 8.912, 23.864], [4.487, 1.244, 20.667], [2.764, 3.226, 17.469], [1.043, 2.371, 24.246], [3.515, 9.313, 19.701], [1.126, 6.554, 20.64], [6.403, 9.395, 19.096], [6.299, 7.667, 22.275], [0.991, 1.363, 20.644], [6.047, 10.01, 14.681], [10.084, 0.502, 18.602], [9.87, 8.676, 19.802], [1.475, 4.473, 16.464], [4.551, 7.621, 24.227], [3.18, 1.429, 18.449], [4.735, 0.189, 19.0], [2.797, 10.389, 22.48], [1.196, 8.468, 13.496], [7.907, 7.929, 17.961], [4.548, 6.253, 22.754], [8.512, 9.775, 18.957], [10.331, 8.714, 16.877], [4.466, 4.381, 17.313], [1.869, 9.966, 16.092], [5.394, 7.538, 17.297], [0.487, 3.748, 14.144], [2.089, 1.333, 13.318], [9.972, 1.582, 15.056], [9.591, 2.304, 19.924], [0.123, 3.706, 19.527], [6.308, 3.031, 15.715], [0.186, 2.069, 13.357], [1.584, 9.464, 12.089], [6.515, 3.496, 13.012], [4.825, 10.164, 16.888], [5.317, 3.614, 14.419], [9.948, 6.25, 18.481], [1.582, 8.063, 16.514], [7.008, 3.514, 17.769], [1.012, 2.058, 17.042], [3.67, 4.579, 14.748], [3.767, 2.005, 15.976], [2.94, 7.007, 15.506], [8.303, 0.85, 20.417], [2.721, 3.876, 19.299], [3.761, 0.356, 15.156], [7.631, 7.628, 15.394], [9.862, 6.958, 20.152], [2.256, 7.495, 18.051]]}, "run_times": ["melt and quench of 2 cells with the learned potential PET-MAD, 64 runs (172 atoms): 2,239 to 7,518 s each on 4 vCPUs (AMD EPYC, Intel Xeon).", "r²SCAN relaxation, 127 runs (172 atoms): 419 to 7,161 s each on 16 vCPUs (AMD EPYC, Intel Xeon).", "HSE06 single point, 3 runs (172 atoms): 728 to 854 s each on 16 vCPUs (AMD EPYC)."]}